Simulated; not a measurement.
{"material": "LuNiGa", "space_group": "Pnma (62)", "method": "Plane-wave PAW DFT in our DFT code, on a perfect, fully ordered crystal, which may really be disordered, or stable only at another pressure or temperature. The main method, r²SCAN, relaxed it at 0 K within its space group, and searched its primitive cell for a lower electronic or magnetic state. Its Fermi surface is in r²SCAN, PBEsol, LAK (the meta-GGA of Lebeda, Aschebrock and Kümmel), HSE06 and r²SCAN with spin–orbit coupling, all from that structure and any moments, with no further search. Spin–orbit coupling is left out unless it's named. The interpolated bands were cut into sheets at a row of energies, for a thermal mean at 295 K, and Chambers's formula was summed over the electrons' semiclassical orbits on them, without magnetic breakdown. Except in any section on phonons, the scattering isn't calculated. Every state is assumed to have either the same mean free path λ or the same relaxation time, whose size then cancels from the weak-field Hall coefficient. In r²SCAN, PBEsol, LAK and r²SCAN with spin–orbit coupling the sheets are the program's coarser ones, since the run with the usual ones failed. The Hall tensors for assumed scattering in r²SCAN, PBEsol, LAK and r²SCAN with spin–orbit coupling, at 295 K, and any bands' parts of them, come instead from further runs, in which our own code summed the weak-field limit of Chambers's formula over the sheets' triangles, with no orbits. Those sheets were cut at the usual accuracy.", "definitions": "The Hall tensor R is that of E = (R B) × J, and is negative for electrons. Its mean is a third of its trace. The Hall density is 1/|eR|, from that mean, and counts the carriers only for a single round pocket. ρλ is the resistivity times an equal path, and its mean is that of the mean conductivity. The Hall mobility is the size of the mean R over the mean resistivity, so in an anisotropic metal it mixes directions. It's left out where the anisotropy is extreme, or puts it above the mobility for every choice of axes. The ballistic conductance is per area of the named plane. x lies along a, y in the plane of a and b, and z at right angles to both.", "tests": "Our tests, as shares of a Hall tensor's largest component (or of 0.5e-10 m³/C, if that is more), for assumed scattering: in the main method, finer meshes and sheets moved about 4,000 metals' tensors at 0 K by a median 0.3%, about one in 100 by over 10%, and the worst by 56%. Our own sum over the triangles stands in for the orbits where the usual sheets failed, where ρλ differs over tenfold between directions, or where the tensors at 0 and 295 K lie very far apart. In PBEsol, VASP with BoltzTraP2 repeated 131 cells of up to 8 atoms within a median 2.5% for equal paths and 5% for equal times, though a tenth were over about 20% off, and the worst 73%. The finer settings moved the mean transverse magnetoresistance at 100 T nm by a median 0.3% of itself and up to 20%, where it's over 0.001%. HSE06's k-mesh is twice as coarse as the others', and neither it nor the phonons' meshes were tested.", "lab_check": "Our Hall coefficients missed their lab check, which was fixed beforehand for equal paths. In 15 nonmagnetic compounds at room temperature, two of them silicides and none an aluminide, the main method's differed from the measured ones by a median 59%, with one sign wrong, and 5 of 14 elements' signs were wrong too. For equal times the compounds' differed by 57%, with no sign wrong. With the phonons' own scattering they differed by 39%, with no sign wrong, in the 14 that gave a value. Most of the measurements are of films or were read off figures, and three doubtful ones were left out. Other studies of three of our worst misses, which we looked for only afterwards, differ from those used by up to tenfold and lie nearer to ours, so these figures may overstate our errors up to twofold.", "series": ["Crystals in Pnma with 4 Ga, 4 Lu and 4 X in the primitive cell: Hall coefficients", "Crystals in Pnma with 4 Lu, 4 Ni and 4 X in the primitive cell: Hall coefficients"], "doubts": ["Some of these results are doubtful; see the notes after them."], "with_the_phonons'_scattering": "Its phonons weren't calculated, so its stability is unchecked too.", "Hall_coefficient_at_295_K_for_assumed_scattering_1e-10_m3_C": {"r²SCAN": {"equal_mean_free_paths": {"field along a": -1.82, "field along b": -2.98, "field along c": -0.902, "mean": -1.9}, "equal_relaxation_times": {"field along a": -0.197, "field along b": -3.96, "field along c": -0.335, "mean": -1.5}}, "PBEsol": {"equal_mean_free_paths": {"field along a": -1.85, "field along b": -1.72, "field along c": -0.559, "mean": -1.38}, "equal_relaxation_times": {"field along a": -0.698, "field along b": -3.15, "field along c": -0.421, "mean": -1.43}}, "LAK": {"equal_mean_free_paths": {"field along a": -1.95, "field along b": -4.69, "field along c": -1.45, "mean": -2.7}, "equal_relaxation_times": {"field along a": 0.365, "field along b": -4.68, "field along c": -0.219, "mean": -1.51}}, "HSE06": {"equal_mean_free_paths": {"field along a": -1.69, "field along b": -4.25, "field along c": -0.843, "mean": -2.26}, "equal_relaxation_times": {"field along a": -0.011, "field along b": -4.61, "field along c": -0.284, "mean": -1.64}}, "r²SCAN with spin–orbit coupling": {"equal_mean_free_paths": {"field along a": -1.53, "field along b": -3.34, "field along c": -0.869, "mean": -1.91}, "equal_relaxation_times": {"field along a": 0.021, "field along b": -4.3, "field along c": -0.193, "mean": -1.49}}}, "its_mean_for_equal_paths": {"sign": "All 5 methods with a value have it negative, though they share that assumption.", "range_across_methods_1e-10_m3_C": 1.32, "as_percent_of_their_mean_size": 65.0}, "from_that_mean": {"r²SCAN": {"sign": "as of electrons", "Hall_density_1e22_per_cm3": 3.28, "Hall_density_per_atom": 0.551, "Hall_mobility_for_each_nm_of_path_cm2_V_s": 1.31}, "PBEsol": {"sign": "as of electrons", "Hall_density_1e22_per_cm3": 4.53, "Hall_density_per_atom": 0.761, "Hall_mobility_for_each_nm_of_path_cm2_V_s": 0.973}, "LAK": {"sign": "as of electrons", "Hall_density_1e22_per_cm3": 2.31, "Hall_density_per_atom": 0.388, "Hall_mobility_for_each_nm_of_path_cm2_V_s": 1.83}, "HSE06": {"sign": "as of electrons", "Hall_density_1e22_per_cm3": 2.76, "Hall_density_per_atom": 0.463, "Hall_mobility_for_each_nm_of_path_cm2_V_s": 1.5}, "r²SCAN with spin–orbit coupling": {"sign": "as of electrons", "Hall_density_1e22_per_cm3": 3.26, "Hall_density_per_atom": 0.548, "Hall_mobility_for_each_nm_of_path_cm2_V_s": 1.29}}, "by_band_in_r²SCAN_for_equal_paths": {"about": "The bands near the Fermi level, upwards in energy, but for those with next to no part. Two that a screw axis sticks together on a face of the zone count as one.", "bands": [{"percent_of_the_conductivity": 1.8, "part_of_the_mean_Hall_coefficient_1e-10_m3_C": 0.606}, {"percent_of_the_conductivity": 49.8, "part_of_the_mean_Hall_coefficient_1e-10_m3_C": 0.511}, {"percent_of_the_conductivity": 40.9, "part_of_the_mean_Hall_coefficient_1e-10_m3_C": -1.89}, {"percent_of_the_conductivity": 7.6, "part_of_the_mean_Hall_coefficient_1e-10_m3_C": -1.13}]}, "magnetoresistance": {"about": "The rise of the resistivity in a field, in % and to no finer than 0.001, for equal paths. It depends only on the field times the path. A mean is over fields and currents along x, y and z. These values have no lab check.", "transverse_mean": {"r²SCAN": {"100 T nm": 2.2, "1000 T nm": 46.0}, "PBEsol": {"100 T nm": 2.2, "1000 T nm": 48.0}, "LAK": {"100 T nm": 2.1, "1000 T nm": 45.0}, "HSE06": {"100 T nm": 2.1, "1000 T nm": 44.0}, "r²SCAN with spin–orbit coupling": {"100 T nm": 2.9, "1000 T nm": 59.0}}, "longitudinal_mean": {"r²SCAN": {"100 T nm": 1.2, "1000 T nm": 23.0}, "PBEsol": {"100 T nm": 1.2, "1000 T nm": 22.0}, "LAK": {"100 T nm": 1.2, "1000 T nm": 22.0}, "HSE06": {"100 T nm": 1.2, "1000 T nm": 22.0}, "r²SCAN with spin–orbit coupling": {"100 T nm": 1.1, "1000 T nm": 18.0}}, "in_r²SCAN_at_100_T_nm": {"field along x": {"current along x": 1.0, "current along y": 1.2, "current along z": 3.5}, "field along y": {"current along x": 1.8, "current along y": 0.73, "current along z": 2.5}, "field along z": {"current along x": 2.5, "current along y": 1.6, "current along z": 1.9}}}, "Fermi_surface": {"r²SCAN": {"rho_lambda_1e-16_ohm_m2": {"along a": 13.0, "along b": 11.3, "along c": 24.5, "mean": 14.5}, "mean_speed_1e5_m_s": 4.36, "ballistic_conductance_1e15_S_m2": {"(001)": 0.37, "(100)": 0.523, "(010)": 0.593, "(110)": 0.596, "(101)": 0.485, "(011)": 0.548, "(111)": 0.559}}, "PBEsol": {"rho_lambda_1e-16_ohm_m2": {"along a": 12.3, "along b": 11.4, "along c": 23.0, "mean": 14.1}, "mean_speed_1e5_m_s": 4.13, "ballistic_conductance_1e15_S_m2": {"(001)": 0.392, "(100)": 0.549, "(010)": 0.593, "(110)": 0.606, "(101)": 0.505, "(011)": 0.551, "(111)": 0.568}}, "LAK": {"rho_lambda_1e-16_ohm_m2": {"along a": 13.5, "along b": 11.0, "along c": 26.3, "mean": 14.8}, "mean_speed_1e5_m_s": 4.48, "ballistic_conductance_1e15_S_m2": {"(001)": 0.348, "(100)": 0.506, "(010)": 0.6, "(110)": 0.595, "(101)": 0.47, "(011)": 0.549, "(111)": 0.557}}, "HSE06": {"rho_lambda_1e-16_ohm_m2": {"along a": 13.7, "along b": 11.7, "along c": 25.1, "mean": 15.1}, "mean_speed_1e5_m_s": 5.41, "ballistic_conductance_1e15_S_m2": {"(001)": 0.353, "(100)": 0.5, "(010)": 0.572, "(110)": 0.57, "(101)": 0.468, "(011)": 0.528, "(111)": 0.537}}, "r²SCAN with spin–orbit coupling": {"rho_lambda_1e-16_ohm_m2": {"along a": 13.4, "along b": 11.3, "along c": 25.4, "mean": 14.8}, "mean_speed_1e5_m_s": 4.28, "ballistic_conductance_1e15_S_m2": {"(001)": 0.356, "(100)": 0.508, "(010)": 0.585, "(110)": 0.587, "(101)": 0.471, "(011)": 0.54, "(111)": 0.551}}}, "at_0_K": {"Hall_coefficient_1e-10_m3_C": {"r²SCAN": {"equal_mean_free_paths": {"field along a": -1.9, "field along b": -0.505, "field along c": -0.212, "mean": -0.872}, "equal_relaxation_times": {"field along a": -0.565, "field along b": -3.62, "field along c": -0.188, "mean": -1.46}}}, "largest_change_of_a_component_with_finer_meshes_and_sheets_in_r²SCAN": {"equal_mean_free_paths": {"1e-10_m3_C": 0.013, "percent_of_the_largest_component": 0.7}, "equal_relaxation_times": {"1e-10_m3_C": 0.011, "percent_of_the_largest_component": 0.3}}}, "copper_calculated_likewise": {"Hall_coefficient_at_295_K_1e-10_m3_C": {"with_the_phonons'_scattering": {"r²SCAN": -0.399, "PBEsol": -0.389, "RPBE": -0.477}, "equal_mean_free_paths": {"r²SCAN": -0.357, "PBEsol": -0.358, "LAK": -0.35, "HSE06": -0.375}, "equal_relaxation_times": {"r²SCAN": -0.452, "PBEsol": -0.453, "LAK": -0.444, "HSE06": -0.472}}, "transverse_magnetoresistance_at_100_T_nm_percent": {"r²SCAN": 0.027, "PBEsol": 0.027, "LAK": 0.027, "HSE06": 0.028}}, "structure_in_r²SCAN": {"conventional_cell": {"lengths_A": [6.6648, 4.2038, 7.1882], "angles_deg": [90.0, 90.0, 90.0]}, "primitive_vectors_A": [[6.6648, 0.0, 0.0], [0.0, 4.2038, 0.0], [0.0, 0.0, 7.1882]], "fractional_sites": [["Lu", 0.0145, 0.25, 0.1972], ["Lu", 0.4855, 0.75, 0.6972], ["Lu", 0.9855, 0.75, 0.8028], ["Lu", 0.5145, 0.25, 0.3028], ["Ni", 0.29, 0.25, 0.906], ["Ni", 0.21, 0.75, 0.406], ["Ni", 0.71, 0.75, 0.094], ["Ni", 0.79, 0.25, 0.594], ["Ga", 0.1796, 0.25, 0.5785], ["Ga", 0.3204, 0.75, 0.0785], ["Ga", 0.8204, 0.75, 0.4215], ["Ga", 0.6796, 0.25, 0.9215]]}, "notes_on_the_results": {"doubts": ["In HSE06 the program warned of a possible lower state, with a gap or unpaired spins, though true metals can get that warning too. None was searched for.", "In r²SCAN its ρλ differs 2.2-fold between directions, so a polycrystal's Hall coefficient can lie far from this mean."]}, "run_times": ["r²SCAN relaxation of the crystal, with a search for lower electronic states, in our DFT code (12 atoms): 348 s on 32 vCPUs (Intel Xeon).", "r²SCAN Fermi sheets at 295 K, with their orbits in a magnetic field, in our DFT code, in which at least one calculation stopped for want of memory: 132 s on 16 vCPUs (AMD EPYC).", "r²SCAN Fermi sheets at 295 K, with their orbits in a magnetic field, in our DFT code (12 atoms): 521 s on 16 vCPUs (Intel Xeon).", "r²SCAN Fermi sheets at 0 K, with their orbits in a magnetic field, in our DFT code, 2 runs (12 atoms): 45 to 93 s each on 16 vCPUs (AMD EPYC).", "PBEsol Fermi sheets at 295 K, with their orbits in a magnetic field, in our DFT code, in which at least one calculation stopped for want of memory: 142 s on 16 vCPUs (AMD EPYC).", "PBEsol Fermi sheets at 295 K, with their orbits in a magnetic field, in our DFT code (12 atoms): 56 s on 16 vCPUs (AMD EPYC).", "LAK Fermi sheets at 295 K, with their orbits in a magnetic field, in our DFT code, in which at least one calculation stopped for want of memory: 423 s on 16 vCPUs (Intel Xeon).", "LAK Fermi sheets at 295 K, with their orbits in a magnetic field, in our DFT code (12 atoms): 86 s on 16 vCPUs (Intel Xeon).", "HSE06 Fermi sheets at 295 K, with their orbits in a magnetic field, in our DFT code (12 atoms): 565 s on 16 vCPUs (Intel Xeon).", "r²SCAN with spin–orbit coupling Fermi sheets at 295 K, with their orbits in a magnetic field, in our DFT code, in which at least one calculation stopped for want of memory: 650 s on 16 vCPUs (Intel Xeon).", "r²SCAN with spin–orbit coupling Fermi sheets at 295 K, with their orbits in a magnetic field, in our DFT code (12 atoms): 154 s on 16 vCPUs (AMD EPYC).", "r²SCAN Fermi sheets at 295 K, for the sum over their triangles, in our DFT code (12 atoms): 810 s on 16 vCPUs (Intel Xeon).", "PBEsol Fermi sheets at 295 K, for the sum over their triangles, in our DFT code (12 atoms): 259 s on 16 vCPUs (AMD EPYC).", "LAK Fermi sheets at 295 K, for the sum over their triangles, in our DFT code (12 atoms): 622 s on 16 vCPUs (Intel Xeon).", "r²SCAN with spin–orbit coupling Fermi sheets at 295 K, for the sum over their triangles, in our DFT code (12 atoms): 1,721 s on 16 vCPUs (AMD EPYC)."]}